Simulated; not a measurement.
{"formula": "RbTlZnF6", "space_group": "P312", "property": "effective masses", "method": {"name": "r²SCAN without spin–orbit coupling or phonons, as the bare bands' conductivity masses, averaged over each edge's carriers at 300 K", "program": "The DFT code and BoltzTraP2 26.3.1", "known_error": "We have no test on bands as narrow as its holes', whose masses depend strongly on the functional, and whose real carriers often hop as small polarons, while in our tests the electrons' masses of 12 semiconductors were 8% off HSE06's."}, "notes": ["A carrier's mass is the harmonic mean over directions.", "The distance to the next band is the least at one k-point, among the states within 0.1 eV of the edge.", "Values are capped at 50 mₑ. A heavier mass is only rough, and the interpolation's noise can make it far too light.", "Coordinates of k are in the reciprocal axes of the conventional cell.", "The remaining notes are on the crystal's structure and ground state.", "The gap of a halide in r²SCAN is typically 25 to 35% too narrow, by our tests."], "values": {"electron_mass_mₑ": 0.9, "electron_masses_by_direction_mₑ": {"in the ab plane": 0.78, "along c": 1.2}, "electron_density_of_states_mass_mₑ": 0.89, "effective_density_of_conduction_states_at_300_K_per_cm3": 2.1e+19, "conduction_bottom_at": "Γ", "distance_to_the_next_conduction_band_eV": 4.48, "hole_mass_mₑ": 20, "hole_masses_by_direction_mₑ": {"in the ab plane": 14, "along c": "over 50"}, "hole_density_of_states_mass_mₑ": 18, "effective_density_of_valence_states_at_300_K_per_cm3": 2e+21, "valence_top_at": "near k = (0.34, 0.33, 0.14)", "distance_to_the_next_valence_band_eV": 0.0}, "structure": {"cell": {"a": 5.644, "c": 5.991}, "sites": [["Rb", "1a", 0, 0, 0], ["Tl", "1d", "1/3", "2/3", 0.5], ["Zn", "1f", "2/3", "1/3", 0.5], ["F", "6l", 0.3883, 0.0182, 0.6917]], "relaxed_in": "r²SCAN", "starting_structure": "a calculated one from the Alexandria database"}, "ground_state": {"method": "r²SCAN", "program": "dft", "energy_above_hull_meV_per_atom": 28, "magnetic_order": "none"}, "notes_on_the_results": {"notes": ["Holes, whose edge lies at a point near k = (0.34, 0.33, 0.14): 14.4 mₑ in the ab plane and 110 along c, with a harmonic mean of 20.2. Their density-of-states mass, with all bands and valleys, is 18.3 mₑ. At the edge's own wavevector, the next band lies 0.23 eV lower. Among the states within 0.1 eV of the edge, that vertical distance falls to zero."]}, "run_times": {"this_property": ["r²SCAN single point with band energies, 4 runs (9 atoms, 4×4×4 k-mesh): from 4 s (bands at 1 k-point) to 16 s (bands at 144 k-points) on 4 vCPUs, summing to 45 s.", "r²SCAN single point with band energies, 2 runs (9 atoms, 4×4×4 k-mesh, bands at 320 k-points): 11 to 14 s each on 16 vCPUs (Intel Xeon).", "BoltzTraP2, band interpolation and Boltzmann transport (9 atoms, 3 bands, 196 irreducible k-points): 3 s on 4 vCPUs (AMD EPYC).", "Together these used 9.9 vCPU-minutes."]}}